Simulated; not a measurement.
{"formula": "C6H4Br5Mo2S4", "space_group": "R-3", "property": "magnetic ground state among collinear orders", "method": {"name": "r²SCAN+rVV10", "program": "dft", "known_error": "On insulators without a U in our tests, it told rightly whether a magnet has a net moment or is an antiferromagnet in 124 of 135, missed measured ordered moments by 0.4 μB on average, and gave an order to 9 of 22 that really have none. Its competing phases and elements may have used any of our builds. Put on one zero, their energies agreed within 0.13 meV per atom in nine of ten, but about one magnetic run in fifty ended in another state."}, "notes": ["The moments are spins alone, and a site's is that within a sphere whose radius is about 0.4 of its atom's shortest bond.", "A label such as C1 counts that element's sites, in the structure's order."], "caution": "Some of these results are doubtful; see the notes after them.", "values": {"magnetic_order": "antiferromagnetic", "kind_of_order_is_decided_in_this_method": true, "net_moment_μB_per_formula_unit": 0.0, "site_moments_μB": {"C1": [0.06, -0.06], "C2": [0.01, -0.01], "C3": [0.01, -0.01], "S1": [0.05, -0.05], "S2": [0.05, -0.05]}, "list_of_orders": [{"order": "the ground state's order (spins opposed in 2/3 of the S2–S2 pairs at 4.26 Å and 1/3 at 6.64 Å)", "energy_meV_per_magnetic_atom": -0.3}, {"order": "spins opposed in 2/3 of the S2–S2 pairs at 4.26 Å and none at 6.64 Å", "energy_meV_per_magnetic_atom": -0.3}, {"order": "spins opposed in 1/3 of the S2–S2 pairs at 4.26 Å and all at 6.64 Å", "energy_meV_per_magnetic_atom": -0.2}, {"order": "parallel spins", "energy_meV_per_magnetic_atom": 0}]}, "structure": {"cell": {"a": 16.845, "c": 14.722}, "sites": [["Mo", "18f", 0.0012, 0.0903, 0.4272], ["C", "18f", 0.0329, 0.4867, 0.5011], ["C", "18f", 0.0326, 0.8434, 0.1374], ["C", "18f", 0.0512, 0.7913, 0.1927], ["H", "18f", 0.0262, 0.5489, 0.8873], ["H", "18f", 0.0818, 0.9111, 0.1132], ["S", "18f", 0.0198, 0.3925, 0.4424], ["S", "18f", 0.0797, 0.2002, 0.8956], ["Br", "3a", 0, 0, 0], ["Br", "6c", 0, 0, 0.2817], ["Br", "18f", 0.0019, 0.1808, 0.572], ["Br", "18f", 0.0042, 0.2173, 0.324]], "relaxed_in": "r²SCAN+rVV10", "starting_structure": "a measured one from the Crystallography Open Database"}, "ground_state": {"method": "r²SCAN+rVV10", "program": "dft", "energy_above_hull_meV_per_atom": 237}, "notes_on_the_results": {"notes": ["By their coarse meshes of k-points, the list's energies can be several meV off.", "Spins are parallel out to 3.22 Å, and opposed in 2/3 of the S2–S2 pairs at 4.25 Å and in none of the S1–S1 pairs at 4.34 Å. Each spin is spread over several atoms or lies between them. The spin density's absolute value adds up to 1.12 μB per formula unit, and the moments within atomic spheres, without their signs, to 0.34. The state that counts as parallel spins has a net moment of 1.00 μB per formula unit.", "This is the lowest state found from 11 collinear starts. The list's distances and energies, per magnetic atom, are from rougher runs with fewer k-points, on the structure relaxed from parallel spins. With the two compared states relaxed and with the full k-points, this state lies 0.3 meV per magnetic atom below parallel spins. Most of the moment lies outside the spheres of the atoms that count as magnetic, so these energies aren't couplings between those atoms' spins. The list leaves out the starts that lost their opposed spins, or that were compared only on other k-points. The atoms that count as magnetic here are 1/3 of the C and all of the S.", "In r²SCAN+rVV10, a gap as narrow as this crystal's is often half the real one, or less."]}}